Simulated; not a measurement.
{"formula": "Ca4RuO6", "space_group": "R-3c", "property": "surface energy and band edges", "of": {"face": "(1 1 -2 0)", "termination": "Ca2O2, with Ca at 0.34 Å beneath it as cut"}, "method": {"name": "r²SCAN on a slab", "program": "dft", "known_error": "Magnets with a gap are untested, and on ten faces of other crystals ionisation energies were on average 0.8 eV too low in r²SCAN and 0.4 eV off in HSE06, and up to 1.7 and 1.1 too low."}, "notes": ["Those differ slightly, which adds to the error of any difference between the runs, and can by itself fail a check.", "The slab was started in the crystal's magnetic order, and no other was tried at the face.", "The moments are sizes, for each element's outermost atoms, however deep those lie. Each is within a sphere whose radius is about 0.4 of its atom's shortest bond, so a change in that bond at the face changes the value by that alone.", "The cut breaks 26.8 Ca–O (2.38 to 2.77 Å) bonds per nm², for the two new faces together.", "The slab's atoms weren't shaken in DFT, so any distortion that orders the orbitals at the face may have been missed. In our tests with a U on six faces whose ions have a choice of orbitals, shaking lowered two surface energies, by 12 and 23%.", "The slab is bare and stoichiometric. A learned potential (PET-OMat) chose its cut and starting positions, from which r²SCAN relaxed it, with its middle held. A reconstruction may have been missed.", "The remaining notes are on the crystal's structure and ground state.", "r²SCAN can choose the wrong magnetic order, or give one to a crystal that really has none."], "caution": "The crystal's structure or ground state is in some doubt; see the notes after the results.", "values": {"surface_energy_J_per_m2": 0.99, "ionisation_energy_eV": 2.77, "electron_affinity_eV": 2.25, "gap_at_face_eV": 0.52, "tensile_surface_stress_averaged_over_directions_N_per_m": -0.5, "outer_atoms_move_out_from_slab_middle_A": {"O": -0.09, "Ca": -0.27}, "moment_within_spheres_of_topmost_atoms_μB": {"Ru": 1.04}, "their_moment_within_spheres_in_the_crystal_μB": {"Ru": 1.14}}, "structure": {"cell": {"a": 9.36, "c": 11.047}, "sites": [["Ca", "6a", 0, 0, 0.25], ["Ca", "18e", 0.359, 0, 0.25], ["Ru", "6b", 0, 0, 0], ["O", "36f", 0.0331, 0.1914, 0.397]], "relaxed_in": "r²SCAN", "starting_structure": "a calculated one from the Alexandria database", "slab": {"atoms": 110, "thickness_A": 23.4, "surface_cell": {"a": 6.54, "b": 9.13, "gamma": 92.0}}}, "ground_state": {"method": "r²SCAN", "program": "dft", "energy_above_hull_meV_per_atom": 15, "magnetic_order": "antiferromagnetic"}, "notes_on_the_results": {"notes": ["A calculation of the band edges in HSE06 failed.", "The remaining notes are on the crystal's structure and ground state.", "Without a U, the gap in r²SCAN of a compound with moments on an open d shell can be several times too narrow.", "The ground state leaves out spin–orbit coupling, which is strong on Ru, and can change or remove the moments, and with them the order and any gap."]}, "run_times": {"this_property": ["The learned potential PET-OMat, first guess at the structure, which DFT may not use (22 atoms): 9 s on 4 vCPUs (AMD EPYC).", "The learned potential PET-OMat, screening and relaxations of candidate slabs, 4 runs: from 70 s (at most 96 atoms, 1 face) to 4.3 min (at most 96 atoms, 10 faces) on 16 vCPUs, summing to 11 min.", "r²SCAN relaxation in a fixed cell, 8 runs (spin-polarised, cell with vacuum): from 53 s (66 atoms, 12 k-points, 4 steps) to 7.7 min (110 atoms, 12 k-points, 5 steps) on 16 vCPUs (AMD EPYC), summing to 28 min.", "r²SCAN single point, 16 runs (spin-polarised): from 21 s (22 atoms, 120 k-points) to 13 min (110 atoms, 15 k-points, cell with vacuum) on 16 vCPUs, summing to 49 min.", "r²SCAN single point, 2 runs (22 atoms, spin-polarised): 1.8 min (150 k-points) and 4.3 min (160 k-points) on 4 vCPUs.", "r²SCAN single point with band energies, 5 runs (spin-polarised): from 8 s (22 atoms, 80 k-points, bands at 1 k-point) to 13 min (110 atoms, 15 k-points, bands at 17 k-points, cell with vacuum) on 16 vCPUs (AMD EPYC), summing to 28 min.", "r²SCAN single point with band energies (22 atoms, 32 k-points, bands at 1 k-point, spin-polarised): 18 s on 4 vCPUs (AMD EPYC).", "HSE06 single point (22 atoms, 32 k-points, spin-polarised): 34 s on 16 vCPUs (AMD EPYC).", "HSE06 single point, unfinished, 3 runs (66 atoms, 6 k-points, spin-polarised, cell with vacuum): 5.0 h each on 16 vCPUs (AMD EPYC), summing to 15 h.", "HSE06 single point (44 atoms, 9 k-points, spin-polarised, cell with vacuum): 30 min on 16 vCPUs (AMD EPYC).", "HSE06 single point (66 atoms, 12 k-points, spin-polarised, cell with vacuum): 2.4 h on 32 vCPUs (AMD EPYC).", "r²SCAN single point, 3 runs (spin-polarised, cell with vacuum): from 6.0 min (66 atoms, 12 k-points) to 37 min (110 atoms, 15 k-points) on 16 vCPUs (AMD EPYC), summing to 78 min.", "r²SCAN single point, 2 runs (110 atoms, 54 k-points, spin-polarised, cell with vacuum): 73 min to 1.7 h each on 32 vCPUs (AMD EPYC).", "r²SCAN relaxation in a fixed cell, 2 runs (66 atoms, spin-polarised, cell with vacuum): 26 min (24 k-points, 3 steps) and 33 min (12 k-points, 7 steps) on 16 vCPUs (AMD EPYC).", "r²SCAN relaxation in a fixed cell (110 atoms, 24 k-points, spin-polarised, cell with vacuum, 5 steps): 66 min on 32 vCPUs (AMD EPYC).", "r²SCAN single point with band energies (110 atoms, 54 k-points, bands at 17 k-points, spin-polarised, cell with vacuum): 1.8 h on 32 vCPUs (AMD EPYC).", "HSE06 single point, with its SCF unconverged (66 atoms, 12 k-points, spin-polarised, cell with vacuum): 11 min on 32 vCPUs (AMD EPYC).", "Together these used 585 vCPU-hours.", "These runs were for 5 cuts of its faces together."]}}